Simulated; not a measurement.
{"formula": "MgSc2O4", "space_group": "Fd-3m", "property": "dielectric response", "method": {"name": "r²SCAN perturbation theory, at 0 K", "program": "dft", "known_error": "In our tests against measurements, in r²SCAN, electronic permittivities under 5, in transition metals' compounds, were typically 10% off (4 crystals), and static ones under 20 were 4% off (85, mostly measured at room temperature)."}, "notes": ["The indices and the reflectance, at normal incidence, hold well below the gap and above the vibrations, and the polarisability is by Clausius and Mossotti's relation.", "Tensors have x along a and y in the plane of a and b, and a Born tensor is that of the atom at its site's listed position, with a row for each direction of the field.", "The listed frequencies are harmonic, at Γ and transverse, with each degenerate set given once. Stability away from Γ wasn't calculated.", "The remaining notes are on the crystal's structure and ground state.", "The gap in r²SCAN is typically 20 to 30% too narrow, by our tests."], "values": {"static_permittivity": 13.9, "electronic_permittivity": 3.71, "ionic_permittivity": 10.2, "refractive_index": 1.93, "principal_refractive_indices": [1.927, 1.927, 1.927], "birefringence": 0.0, "reflectance_below_the_gap": 0.1, "electronic_polarisability_Å3_per_formula_unit": 9.48, "static_permittivity_tensor": [[13.9, 0, 0], [0, 13.9, 0], [0, 0, 13.9]], "electronic_permittivity_tensor": [[3.71, 0, 0], [0, 3.71, 0], [0, 0, 3.71]], "born_charges_e": [{"site": "Mg", "mean": 2.24}, {"site": "Sc", "mean": 3.52, "tensor": [[3.52, 0.64, 0.64], [0.64, 3.52, 0.64], [0.64, 0.64, 3.52]]}, {"site": "O", "mean": -2.32, "tensor": [[-2.32, 0.11, 0.11], [0.11, -2.32, 0.11], [0.11, 0.11, -2.32]]}], "infrared_active_frequencies_cm-1": [259, 332, 411, 518], "permittivity_that_each_adds": [0.0, 9.09, 0.38, 0.71], "other_optical_frequencies_cm-1": [132, 271, 290, 360, 369, 384, 464, 472, 522, 565, 574, 629], "highest_polar_longitudinal_frequency_cm-1": 700}, "structure": {"origin_choice": 2, "cell": {"a": 8.746}, "sites": [["Mg", "8a", 0.125, 0.125, 0.125], ["Sc", "16d", 0.5, 0.5, 0.5], ["O", "32e", 0.2588, 0.2588, 0.2588]], "relaxed_in": "r²SCAN", "starting_structure": "a calculated one from the Alexandria database"}, "ground_state": {"method": "r²SCAN", "program": "dft", "energy_above_hull_meV_per_atom": 45, "magnetic_order": "none"}, "notes_on_the_results": {"notes": ["Of the 10.2 that the ions add to the mean permittivity, 9.09 comes from the vibration at 332 cm⁻¹ (kinetic energy 68% O and 29% Sc). The polar vibrations' mean frequency, weighted by what each adds and taken over inverse squares, is 342 cm⁻¹.", "The lowest optical vibration's kinetic energy is 89% Sc and 11% O, and the highest one's 100% O.", "The structure's symmetry forbids piezoelectricity."]}, "run_times": {"this_property": ["r²SCAN DFPT Γ-point phonons, permittivity and Born charges with their ground state (14 atoms, 4×4×4 k-mesh, further k-points of its own for the field's response): 14 s on 16 vCPUs (AMD EPYC)."]}}